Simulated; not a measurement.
{"formula": "Ta3VMo8", "space_group": "Immm", "property": "orbital make-up of the electronic states", "method": {"name": "r²SCAN, with Löwdin's projections of the states", "program": "our DFT code", "known_error": "In our tests on 61 crystals, our DFT code and VASP agreed within 0.05 eV on a centre and 1 point on a share nine times in ten, but another choice of orbitals often changes a share by 10 to 60% of itself, and typically moves a centre by 0.1 eV, or by 0.3 for an early metal's d and 0.7 for a metal's p."}, "notes": ["Our DFT code projects the states on free atoms' orbitals, made orthogonal by Löwdin's method, and our own script averages over energy, so counts and shares are approximate.", "A shell's centre is the mean energy of the middle 80% of its filled states, over all its element's atoms, and its marks are the means around their 10% and 90% points. Its count includes its share of the bonds, so a formally empty shell has one too.", "Energies are from the Fermi level, and states are counted down to −17 eV. A shell may have gaps between its marks, so its centre is a mean and needn't be a level. Weight in a distant band can pull a mark far out, and the centre too.", "Densities of states are of both spins, and are converged to about 5%, except beside narrow peaks and in dips. Those at the Fermi level are averaged over about 0.1 eV, so beside a steep edge they take in its tail.", "The rest of the states lies in shells that aren't named, such as most elements' outer s, or in no orbital, as between the atoms. Most metals' empty p shells aren't projected on, so their neighbours' counts and shares take in part of that weight.", "These states are calculated without spin–orbit coupling, which would split Ta 5d."], "values": {"filled_shells": {"Ta 5d": {"electrons_per_atom": 3.9, "centre_eV": -2.44, "lower_mark_eV": -4.3, "upper_mark_eV": -0.8}, "V 3d": {"electrons_per_atom": 3.8, "centre_eV": -1.71, "lower_mark_eV": -3.6, "upper_mark_eV": -0.5}, "Mo 4d": {"electrons_per_atom": 5.2, "centre_eV": -2.46, "lower_mark_eV": -4.3, "upper_mark_eV": -0.9}}, "states_at_the_fermi_level_per_eV_per_atom": 0.42, "mean_states_per_eV_per_atom_in_ranges_from_the_fermi_level": {"−1.5 to 0 eV": 1.05, "−0.3 to 0 eV": 0.42, "0 to 0.3 eV": 0.44, "0 to 1.5 eV": 0.64}, "shares_at_the_fermi_level_percent": {"Mo 4d": 48, "Ta 5d": 18, "V 3d": 12, "the rest": 23}, "states_at_the_fermi_level_per_eV_per_atom_of_its_element": {"Ta 5d": 0.3, "V 3d": 0.58, "Mo 4d": 0.31}}, "structure": {"cell": {"a": 4.483, "b": 8.949, "c": 9.544}, "sites": [["Ta", "2a", 0, 0, 0], ["Ta", "4h", 0, 0.2483, 0.5], ["V", "2d", 0.5, 0, 0.5], ["Mo", "4i", 0, 0, 0.3322], ["Mo", "4j", 0.5, 0, 0.1721], ["Mo", "8l", 0, 0.2526, 0.1695]], "relaxed_in": "r²SCAN", "starting_structure": "a calculated one from the Alexandria database"}, "ground_state": {"method": "r²SCAN", "program": "our DFT code", "energy_above_hull_meV_per_atom": 15, "magnetic_order": "none"}, "notes_on_the_results": {"notes": ["Within 1.5 eV of the Fermi level the density of states, per eV and atom and averaged over about 0.1 eV, is highest (1.66) at −1.05 eV. It stays above half of that from −2.93 to −0.58 eV, which reaches beyond those 1.5 eV. Within 1.5 eV of the Fermi level it is lowest (0.42) at −0.10 eV."]}, "run_times": {"this_property": ["Our DFT code, r²SCAN single point with density of states (12 atoms, 9×9×9 k-mesh, 16×16×16 k-mesh for the density of states): 64 s on 16 vCPUs (AMD EPYC)."]}}